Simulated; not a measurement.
{"formula": "BaAcMnN4", "space_group": "P2_1/m", "property": "electric field gradients and quadrupole couplings", "method": {"name": "r²SCAN", "program": "dft", "known_error": "In our tests on 74 crystals, 83 quadrupole couplings of various elements lay typically 10% from the measured ones, and within 25% four times in five, though small ones can be far off."}, "notes": ["The gradients are for atoms at rest. Vzz is the tensor's principal value of largest size. A coupling is the size of eQVzz/h, for the isotope's tabulated quadrupole moment Q (Stone, IAEA, INDC(NDS)-0833, 2021). A site's number counts its element's sites in the structure's order.", "We haven't compared a gradient at Ac with measurement, so the known error doesn't cover it.", "The values leave out spin–orbit coupling.", "The remaining notes are on the crystal's structure and ground state.", "The gap in r²SCAN is typically 20 to 30% too narrow, by our tests."], "caution": "Some of these results are doubtful; see the notes after them.", "values": {"sites": {"Ba": {"Vzz_1e21_V_per_m2": 9.18, "asymmetry": 0.5, "isotope": "137Ba", "quadrupole_coupling_size_MHz": 52.4, "highest_NQR_line_MHz": 27.3}, "Mn": {"Vzz_1e21_V_per_m2": -1.78, "asymmetry": 0.18, "Vzz_axis": "along a", "isotope": "55Mn", "quadrupole_coupling_size_MHz": 14.2, "highest_NQR_line_MHz": 4.23}, "Ac": {"Vzz_1e21_V_per_m2": -18.8, "asymmetry": 0.9}, "N1": {"Vzz_1e21_V_per_m2": 0.71, "asymmetry": 0.19, "isotope": "14N", "quadrupole_coupling_size_MHz": 0.349, "highest_NQR_line_MHz": 0.278}, "N2": {"Vzz_1e21_V_per_m2": 0.28, "asymmetry": 0.82, "isotope": "14N", "quadrupole_coupling_size_MHz": 0.14, "highest_NQR_line_MHz": 0.134}, "N3": {"Vzz_1e21_V_per_m2": 0.36, "asymmetry": 0.73, "isotope": "14N", "quadrupole_coupling_size_MHz": 0.18, "highest_NQR_line_MHz": 0.168}}}, "structure": {"cell": {"a": 5.99, "b": 5.569, "c": 7.705, "beta": 105.7}, "sites": [["Ba", "2e", 0.2259, 0.25, 0.4431], ["Mn", "2e", 0.7141, 0.25, 0.7984], ["Ac", "2e", 0.2639, 0.25, 0.9578], ["N", "2e", 0.8602, 0.25, 0.0197], ["N", "2e", 0.908, 0.25, 0.6752], ["N", "4f", 0.4573, 0.5085, 0.2432]], "relaxed_in": "r²SCAN", "starting_structure": "a calculated one from the Alexandria database"}, "ground_state": {"method": "r²SCAN", "program": "dft", "energy_above_hull_meV_per_atom": 51, "magnetic_order": "none"}, "notes_on_the_results": {"notes": ["By Löwdin's projections, Mn's d orbitals hold 5.44 electrons, and dxy + dx²−y² − (dxz + dyz)/2 − dz² is −0.02, with z along the axis of Vzz. These counts move charge from anions to cations, so they compare only between sites with like neighbours, and to about 0.03 electron. A positive imbalance makes Vzz more positive, but uneven p orbitals, which aren't counted, often outweigh it.", "Where the asymmetry is near 1, Vzz's sign and axis say little."]}, "run_times": {"this_property": ["r²SCAN single point with electric field gradients (14 atoms, 160 k-points): 56 s on 4 vCPUs (Intel Xeon).", "r²SCAN single point (14 atoms, 160 k-points): 62 s on 4 vCPUs (Intel Xeon).", "Together these used 7.9 vCPU-minutes."]}}